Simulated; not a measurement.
{"formula": "Ca6N3Br2F", "space_group": "P-3m1", "property": "Bader charges", "method": {"name": "r²SCAN, with Bader's analysis of the density", "program": "our DFT code", "known_error": "In our tests on over 100 crystals, our DFT code's and VASP's mean charges of an element differed by 0.01 e in the median, and by about 0.3 e at most, in perchlorates, where our DFT code's match a calculation with all the electrons."}, "notes": ["A Bader charge is not an oxidation state: in a salt it's usually smaller, and in an alloy it also counts how the atoms share the space.", "Our own script averages the atoms' charges, and gives any maximum of the density on a bond between two like atoms of a non-metal or metalloid to those atoms.", "The remaining notes are on the crystal's structure and ground state.", "The gap in r²SCAN is typically 20 to 30% too narrow, by our tests."], "structure": {"cell": {"a": 3.646, "c": 19.391}, "sites": [["Ca", "2c", 0, 0, 0.2934], ["Ca", "2d", "1/3", "2/3", 0.0631], ["Ca", "2d", "1/3", "2/3", 0.5806], ["N", "1a", 0, 0, 0], ["N", "2d", "1/3", "2/3", 0.3564], ["Br", "2d", "1/3", "2/3", 0.8218], ["F", "1b", 0, 0, 0.5]], "relaxed_in": "r²SCAN", "starting_structure": "a calculated one, made by putting other elements into a structure from the Materials Project or the Crystallography Open Database and relaxing it with the learned potential PET-OMat"}, "values": {"mean_charges_e": {"Ca": 1.45, "N": -2.03, "Br": -0.84, "F": -0.91}, "mean_basin_volumes_Å3": {"Ca": 13.2, "N": 21.0, "Br": 32.2, "F": 16.7}}, "ground_state": {"method": "r²SCAN", "program": "our DFT code", "energy_above_hull_meV_per_atom": 10, "magnetic_order": "none"}, "run_times": {"this_property": ["Our DFT code, r²SCAN single point with Bader charges (12 atoms, 200 k-points): 9 s on 4 vCPUs (AMD EPYC)."]}}